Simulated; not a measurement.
{"formula": "BaCaZnSe3", "space_group": "Cmcm", "property": "band gap under pressure", "method": {"name": "r²SCAN+rVV10, from cells of slightly less and more volume with the shape and atoms relaxed, at 0 K", "program": "dft", "known_error": "In our tests of r²SCAN on nine mostly stiff crystals without moments, the gap's dE/d ln V was on average 1.0 eV from the measured one and its dE/dP 7 meV per GPa, though a soft crystal's error per GPa can be many times that."}, "notes": ["The remaining notes are on the crystal's structure and ground state.", "The gap in r²SCAN+rVV10 is typically 20 to 30% too narrow, by our tests."], "caution": "Some of these results are doubtful; see the notes after them.", "structure": {"cell": {"a": 4.223, "b": 14.039, "c": 10.925}, "sites": [["Ba", "4c", 0, 0.2533, 0.25], ["Ca", "4a", 0, 0, 0], ["Zn", "4c", 0, 0.5368, 0.25], ["Se", "4c", 0, 0.9331, 0.25], ["Se", "8f", 0, 0.3629, 0.5689]], "relaxed_in": "r²SCAN+rVV10", "starting_structure": "a calculated one from the Open Quantum Materials Database"}, "values": {"gap_slope_with_pressure_meV_per_GPa": -57.9, "gap_slope_with_log_volume_eV": 2.25, "least_direct_gap_slope_with_log_volume_eV": 1.1, "hydrostatic_bulk_modulus_GPa": 38.9}, "ground_state": {"method": "r²SCAN+rVV10", "program": "dft", "energy_above_hull_meV_per_atom": 16, "band_gap_eV": 2.2, "magnetic_order": "none"}, "notes_on_the_results": {"notes": ["With 2% less and more volume (steps of 0.02 in ln V), and the shape and atoms relaxed, the pressure changes by +0.82 and −0.74 GPa, which is a bulk modulus of 38.9 GPa. Each 1% of volume changes a by 0.23%, b by 0.34% and c by 0.43%.", "The r²SCAN+rVV10 gap changes by −46 meV when squeezed and by +44 meV when stretched, so dE/d ln V is 2.25 eV and dE/dP is −57.9 meV per GPa.", "The least direct gap changes by −24 meV when squeezed and by +20 meV when stretched, so its dE/d ln V is 1.10 eV and its dE/dP is −28.3 meV per GPa.", "Its elastic constants didn't settle whether the structure is mechanically stable, and these results are for it with its symmetry kept."]}, "run_times": {"this_property": ["r²SCAN+rVV10 relaxation in a fixed cell, 6 runs (12 atoms, 144 k-points): from 14 s (3 steps) to 22 s (5 steps) on 16 vCPUs (AMD EPYC), summing to 1.7 min.", "r²SCAN+rVV10 single point with band energies, 3 runs (12 atoms, bands at 54 k-points): from 10 s (48 k-points) to 12 s (40 k-points) on 16 vCPUs (AMD EPYC), summing to 34 s.", "Together these used 37 vCPU-minutes."]}}